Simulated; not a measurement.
{"formula": "NaZnCrF6", "space_group": "P-31c", "property": "Bader charges", "method": {"name": "r²SCAN+U (U = 1 eV on Cr), with Bader's analysis of the density", "program": "our DFT code", "known_error": "In our tests on over 100 crystals, our DFT code's and VASP's mean charges of an element differed by 0.01 e in the median, and by about 0.3 e at most, in perchlorates, where our DFT code's match a calculation with all the electrons."}, "notes": ["A Bader charge is not an oxidation state: in a salt it's usually smaller, and in an alloy it also counts how the atoms share the space.", "Our own script averages the atoms' charges, and gives any maximum of the density on a bond between two like atoms of a non-metal or metalloid to those atoms.", "The remaining notes are on the crystal's structure and ground state.", "In our tests on five chlorides and bromides, the gap in r²SCAN with a U was up to 1.5 eV too narrow. We have tested no fluoride, whose gap may be several eV too narrow.", "r²SCAN+U can choose the wrong magnetic order, or give one to a crystal that really has none."], "caution": "The crystal's structure or ground state is in some doubt; see the notes after the results.", "structure": {"cell": {"a": 5.219, "c": 9.598}, "sites": [["Na", "2b", 0, 0, 0], ["Zn", "2c", "1/3", "2/3", 0.25], ["Cr", "2d", "2/3", "1/3", 0.25], ["F", "12i", 0.017, 0.3687, 0.6407]], "relaxed_in": "r²SCAN+U (U = 1 eV on Cr)", "starting_structure": "a calculated one from the Alexandria database"}, "values": {"mean_charges_e": {"Na": 0.92, "Zn": 1.51, "Cr": 2.05, "F": -0.75}, "mean_basin_volumes_Å3": {"Na": 8.4, "Zn": 8.7, "Cr": 7.5, "F": 14.8}}, "ground_state": {"method": "r²SCAN+U", "program": "our DFT code", "energy_above_hull_meV_per_atom": 3, "magnetic_order": "ferromagnetic", "kind_of_order_is_decided_in_this_method": false}, "notes_on_the_results": {"notes": ["The remaining notes are on the crystal's structure and ground state.", "The magnetic order is undecided, since the lowest states are too close to rank with confidence."]}, "run_times": {"this_property": ["Our DFT code, r²SCAN+U single point with Bader charges (18 atoms, 192 k-points, spin-polarised): 19 s on 16 vCPUs (AMD EPYC)."]}}